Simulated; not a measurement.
{"compound": "Re(C10H18P3)(CO)3", "formula": "C13H18O3P3Re", "g_per_mol": 501.4, "ligands_with_charges_guessed_from_their_bond_lengths": {"C10H18P3": "CC(C)(C)c1p[p-]c(C(C)(C)C)p1, bound by 2 C and 3 P", "CO": "[C-]#[O+], bound by 1 C"}, "crystal": "The start is a measured structure (at 173 K, Al-Ktaifani et al., 2001, doi:10.1039/b101014j; COD 7010608). Some of its sites were disordered, and only one of each was kept. As it's used here, it's in Pmn2_1 and is made of molecules, with 2 C13H18O3P3Re in a primitive cell.", "method": "Plane-wave PAW DFT in VASP 6.6.1, at 520 eV, without spin–orbit coupling. rev-vdW-DF2 relaxed the crystal, with its cell and in its starting symmetry unless a mode at Γ proved clearly unstable, and the free molecule. r²SCAN-D4, r²SCAN+rVV10 and, in all but the dearest crystals, PBE0-D4 are single points on those structures. The compound is taken to stay this crystal and to evaporate whole: melting, other crystal forms, the loss of a ligand and decomposition weren't calculated, so a value doesn't show that it can be sublimed. Each molecule is in a cube that keeps it over 9 Å from its images, with a dipole correction. The crystal's k-mesh is 3×3×1 for its energies, in a primitive cell of 6.4×6.8×18.9 Å. PBE0's exact exchange is cut off at 7 Å in both phases. No larger or smaller molecule was tried in the vapour. Every method shares rev-vdW-DF2's harmonic vibrations. The crystal has no thermal expansion or disorder, which overstates the entropy of sublimation and the pressure. The gas is ideal, with one conformer and any mirror image. Above its melting point the real pressure is the liquid's, which is lower. The vibrations come from finite differences, of 0.007 Å in the gas and 0.007 Å in the crystal, in a cell of 304 atoms at one k-point, with Phonopy and no dipole–dipole correction. Imaginary modes count as real, and none as under 8 cm⁻¹. By our own approximation, each group that can turn has a weak further spring, so that its entropy tends to a free rotor's and doesn't grow without limit.", "known_errors": ["In a check against measurements, rev-vdW-DF2 met our marks for enthalpies and temperatures, but missed our mark for changes between like compounds. They're mostly halides, carbonyls, cyclopentadienyls and β-diketonates, with no amide or alkoxide. Some vibrations, single points and gases' shapes were redone after its first scores.", "On 69 measured crystals the enthalpy's mean error was 13% in rev-vdW-DF2, 13% in r²SCAN-D4, 19% in r²SCAN+rVV10 and 11% in PBE0-D4, with biases of +8%, +3%, +17% and +3%. Part of that is the measurements', as two of one compound differ by 13% on average, in the 39 that have several. In rev-vdW-DF2 the change between 92 like pairs was off by 14 kJ/mol (81% of its mean size), with the right sign in 40 of the 53 changes of 10 kJ/mol or more.", "On 29, the kelvins at which a measured pressure is reached were off by 8%, 12%, 8% and 12%, in that order of methods, and the pressures by a mean 1.0, 1.6, 1.0 and 1.7 powers of ten. For the 16 metal-organics, hypothetical packings included, log10 of the calculated pressure over the measured one averaged +1.2, +1.9, +0.1 and +2.4, and 9 M(acac)3's entropies of sublimation were 12 to 20% too high, which r²SCAN+rVV10's high enthalpies offset.", "Hypothetical packings were off by 24% in 25 enthalpies and 15% in 6 temperatures, in rev-vdW-DF2. The worst temperature, ZrBr4's, was off by -44%.", "A second DFT program, our DFT code, repeated 44 early crystals' static energies on the same structures. It differed by a mean 1.5% in r²SCAN+rVV10, but was always lower in rev-vdW-DF2: by 4 to 7% for compounds with carbon, and by up to 18% for halides.", "In small crystals, 680 eV (six tested) or finer grids (five) moved the static energies by 0.6% at most. Another 3 Å on the least vacuum and the mesh's least repeat (eleven) moved them by up to 0.3%, or 2% in SbI3. A larger cell for the vibrations moved six crystals' entropies by up to 1.6%, and their lowest optical modes by up to 7%, but in 39 whose first cell had forces of over 0.04 eV/Å it moved the entropy by up to 6%, and in 17 of those a low mode by 10 to 58%. ", "For a random 30 early molecules of over 35 atoms, a longer search of the gas's shapes, from another seed, gained at most 0.6 kJ/mol (0.3% of the static energy). "], "spin": {"net_unpaired_electrons": "0", "about": "No other spin of the crystal's own molecule was calculated."}, "sublimation": [{"change": "Re(C10H18P3)(CO)3, crystal → Re(C10H18P3)(CO)3, gas", "static_energy_kJ_per_mol": {"rev-vdW-DF2": 123.3, "r²SCAN-D4": 108.3, "r²SCAN+rVV10": 125.0, "PBE0-D4": 114.0, "range": "16.7 kJ/mol, 14% of their mean size"}, "enthalpy_at_298_K_kJ_per_mol": {"rev-vdW-DF2": 118.8, "r²SCAN-D4": 103.8, "r²SCAN+rVV10": 120.5, "PBE0-D4": 109.4, "range": "16.7 kJ/mol, 15% of their mean size"}, "entropy_at_298_K_and_1_bar_J_per_mol_K": 245, "zero_point_change_kJ_per_mol": -2.7}], "vapour_pressure_over_the_crystal": {"°C": [25, 75, 125, 175], "log10_Pa": {"r²SCAN-D4": [-0.4, 4.1, 5.6], "r²SCAN+rVV10": [-3.3, -0.3, 1.9, 3.7], "PBE0-D4": [-1.4, 1.4, 3.4, 5.0]}, "K_at_which_it_is_133_Pa_(1_Torr)": {"rev-vdW-DF2": 397, "r²SCAN-D4": 346, "r²SCAN+rVV10": 403, "PBE0-D4": 365, "range": "57 K, 15% of their mean size"}}, "parts_of_the_first_static_energy_kJ_per_mol": {"parting_the_rigid_molecules_in_rev-vdW-DF2": 125.7, "their_relaxing_in_the_gas_in_rev-vdW-DF2": -2.4, "the_D4_term_of_r²SCAN-D4": 77.4, "the_D4_term_of_PBE0-D4": 131.4}, "in_rev-vdW-DF2": {"mean_bonds_Å": {"measured": {"Re–C": 2.121, "Re–P": 2.548}, "relaxed_crystal": {"Re–C": 2.118, "Re–P": 2.571}, "gas": {"Re–C": 2.118, "Re–P": 2.568}}, "crystal": {"density_g_per_cm3": 2.039, "short_contacts_between_molecules_Å": {"P···O": 3.18, "P···H": 2.92, "P···P": 3.67, "Re···O": 4.38}, "lowest_optical_modes_at_Γ_cm-1": "22 24 30 39 42 44 47 47 64 70 75 81", "space_group": "Pmn2_1", "hall_symbol": "P 2ac -2", "cell_Å_and_degrees": [18.915, 6.375, 6.772, 90.0, 90.0, 90.0], "fractional_sites": "Re 0.5000 0.4751 0.5869; P 0.4434 0.3195 0.9008; P 0.5000 0.7721 0.8404; O 0.5000 0.8570 0.3034; O 0.3799 0.2511 0.3589; C 0.5000 0.7094 0.4061; C 0.4265 0.3350 0.4410; C 0.3405 0.8332 0.6872; C 0.2982 0.4973 0.8353; C 0.3397 0.7879 0.0560; C 0.3522 0.6761 0.8566; C 0.4286 0.5926 0.8594; H 0.2862 0.8964 0.6959; H 0.3471 0.7569 0.5423; H 0.3774 0.9664 0.6956; H 0.3007 0.3865 0.9602; H 0.3064 0.4085 0.6976; H 0.2445 0.5641 0.8314; H 0.3751 0.9234 0.0744; H 0.3485 0.6795 0.1804; H 0.2846 0.8443 0.0635"}, "gas": {"Re(C10H18P3)(CO)3": {"search": "The learned potential OrbMol-v2 relaxed 32 shaken starts, with any groups turned, and no other isomer tried. DFT relaxed the shape that it has in the crystal's start, and the potential's lowest. They ended within 0.3 kJ/mol. One ring was then turned halfway to its next atom and it was relaxed again, which gained under 0.3 kJ/mol, if anything.", "ligand_atoms_at_bonding_distance": "Re has 5 C and 3 P", "dipole_D": 4.54, "symmetry_within_0.3_Å": {"symmetry_number": 1}, "lowest_modes_cm-1": "9 26 27 67 75 86 89 93 97 119 120 200", "structure_Å": "Re 0.480 0.378 -0.374; P -1.862 -0.207 -1.281; P -0.499 -1.859 -1.203; P -0.798 -0.583 1.607; O 2.101 1.820 1.837; O 0.280 3.012 -1.987; O 3.098 -0.404 -1.826; C 1.499 1.284 0.993; C 0.373 2.018 -1.381; C 2.114 -0.092 -1.281; C -1.976 2.294 2.010; C -3.108 2.390 -0.210; C -3.940 0.798 1.538; C 1.779 -2.256 2.225; C 1.759 -3.510 0.068; C -0.042 -3.928 1.761; C -2.681 1.453 0.931; C 0.870 -2.850 1.134; C -1.783 0.304 0.429; C -0.062 -1.781 0.528; H -2.657 3.081 2.369; H -1.073 2.776 1.605; H -1.679 1.685 2.879; H -3.680 1.858 -0.986; H -2.240 2.867 -0.688; H -3.754 3.186 0.193; H -3.678 0.152 2.391; H -4.463 0.182 0.789; H -4.637 1.574 1.893; H 2.404 -3.053 2.659; H 2.443 -1.485 1.806; H 1.199 -1.802 3.043; H 1.165 -4.014 -0.709; H 2.415 -2.775 -0.422; H 2.398 -4.270 0.545; H -0.665 -3.501 2.563; H -0.710 -4.366 1.004; H 0.570 -4.736 2.191"}}}, "doubts": ["Some of these results are doubtful; see the notes after them."], "notes_on_the_results": {"doubts": ["Free Re(C10H18P3)(CO)3 has 1 mode under 15 cm⁻¹ in size. Unless it's only a group's turning, such a mode swings too far in the harmonic model, and each may overstate the pressure two to four times."]}, "run_times": ["r²SCAN single point on a molecule, to choose its spin, in VASP (38 atoms): 113 s on 16 vCPUs (AMD EPYC).", "rev-vdW-DF2 relaxation of a crystal and its cell in VASP (76 atoms): 1,117 s on 16 vCPUs (Intel Xeon).", "rev-vdW-DF2 force constants of a crystal by finite differences in VASP, 10 runs (304 atoms): 2,774 to 11,947 s each on 32 vCPUs (AMD EPYC, Intel Xeon).", "phonons and free energies from the force constants, in Phonopy (76 atoms): 3 s on 4 vCPUs (AMD EPYC).", "single points on a crystal, up to r²SCAN+rVV10, in VASP (76 atoms): 754 s on 16 vCPUs (AMD EPYC).", "single points on a crystal, up to PBE0, in VASP (76 atoms): 3,214 s on 16 vCPUs (Intel Xeon).", "rev-vdW-DF2 single point on a molecule in its crystal's shape, in VASP (38 atoms): 261 s on 16 vCPUs (AMD EPYC).", "a search of a molecule's shapes, with the learned potential OrbMol-v2 (38 atoms): 142 s on 8 vCPUs (AMD EPYC).", "rev-vdW-DF2 relaxation of a molecule in VASP, 3 runs (38 atoms): 1,650 to 2,197 s each on 16 vCPUs (Intel Xeon).", "rev-vdW-DF2 force constants of a molecule by finite differences in VASP, 3 runs (38 atoms): 4,113 to 4,835 s each on 16 vCPUs (AMD EPYC, Intel Xeon).", "single points on a molecule, up to r²SCAN+rVV10, in VASP (38 atoms): 549 s on 16 vCPUs (Intel Xeon).", "single points on a molecule, up to PBE0, in VASP (38 atoms): 526 s on 16 vCPUs (AMD EPYC)."]}